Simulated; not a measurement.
{"formula": "CrSb3(PO4)6", "space_group": "R3", "property": "magnetic ground state among collinear orders", "method": {"name": "r²SCAN+U (U = 1 eV on Cr)", "program": "dft", "known_error": "On oxides and halides with a U in our tests, it told rightly whether a magnet has a net moment or is an antiferromagnet in 158 of 184, missed measured ordered moments by 0.3 μB on average, and gave an order to 10 of 11 that really have none. Its competing phases and elements may have used any of our builds. Put on one zero, their energies agreed within 0.13 meV per atom in nine of ten, but about one magnetic run in fifty ended in another state."}, "notes": ["The moments are spins alone, and a site's is that within a sphere whose radius is about 0.4 of its atom's shortest bond.", "The values with spin–orbit coupling rest on a further run, with no atom moved and the spins started along c. All the others leave it out.", "In our tests on oxides, the gap in r²SCAN with a U missed measured ones by 0.5 eV on average, and was about as often too wide as too narrow."], "caution": "Some of these results are doubtful; see the notes after them.", "structure": {"cell": {"a": 8.295, "c": 22.232}, "sites": [["Cr", "3a", 0, 0, 0.0054], ["Sb", "3a", 0, 0, 0.2145], ["Sb", "3a", 0, 0, 0.5], ["Sb", "3a", 0, 0, 0.7086], ["P", "9b", 0.0033, 0.2853, 0.1051], ["P", "9b", 0.0016, 0.7127, 0.6085], ["O", "9b", 0.0819, 0.22, 0.7594], ["O", "9b", -0.001, 0.8029, 0.5479], ["O", "9b", 0.0819, 0.2197, 0.0568], ["O", "9b", -0.0271, 0.8034, 0.2687], ["O", "9b", 0.1434, 0.4611, 0.8332], ["O", "9b", 0.1978, 0.7527, 0.3244], ["O", "9b", 0.1938, 0.7527, 0.6223], ["O", "9b", 0.1314, 0.4969, 0.114]], "relaxed_in": "r²SCAN+U (U = 1 eV on Cr)", "starting_structure": "a calculated one from the Materials Project"}, "values": {"magnetic_order": "ferromagnetic", "kind_of_order_is_decided_in_this_method": false, "net_moment_μB_per_formula_unit": 3.0, "magnetisation_T": 0.079, "site_moments_μB": {"Cr": 2.43}, "with_spin_orbit": {"sizes_of_spin_moments_μB": {"Cr": 2.43}, "net_spin_moment_μB_per_formula_unit": 3.0}, "without_it_on_the_same_k_points": {"sizes_of_spin_moments_μB": {"Cr": 2.43}, "net_spin_moment_μB_per_formula_unit": 3.0}}, "ground_state": {"method": "r²SCAN+U", "program": "dft", "energy_above_hull_meV_per_atom": 0}, "notes_on_the_results": {"notes": ["The crystal's relaxation moved far from the starting structure.", "The magnetic order is undecided, since the lowest states are too close to rank with confidence. One of them has opposed spins and no net moment, and the values are for another. The spins lie 8.3 Å or more apart and hardly couple, so they would be paramagnetic at all but the lowest temperatures.", "This is the lowest state found from five collinear starts. With the full k-points, and relaxed only where that promised a gain, the best other state, in which the share of Cr–Cr pairs that are opposed is 2/3 at 8.30 Å and 1/3 at 8.82 Å, lies within 0.1 meV per Cr of it."]}}